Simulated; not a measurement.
{"formula": "CaPt4B", "space_group": "P6/mmm", "property": "relaxed structure and formation energy", "method": {"name": "r²SCAN", "program": "our DFT code", "known_error": "On alloys and other crystals with few anions or none in our tests, it missed measured formation enthalpies by 0.05 eV per atom and volumes by 1.5% on average. Its competing phases and elements may have used any of our builds. Put on one zero, their energies agreed within 0.13 meV per atom in nine of ten, but about one magnetic run in fifty ended in another state."}, "notes": ["A learned potential took the relaxation's first steps, and DFT finished it. No distortion of lower symmetry was looked for, except any that an order of spins or orbitals brings, so the crystal may be unstable against one.", "The values with spin–orbit coupling rest on a further run, with no atom moved. All the others leave it out. In our tests on six compounds, our DFT code and VASP differed by 0.01 eV per atom on average in the coupling's effect on the formation energy.", "The hull is built from a list of measured and predicted phases of these elements, in the same method. Most of those were relaxed by a learned potential and then loosely by DFT, which in a few left the potential's cell as it was.", "In our tests the cohesive energies of 22 transition metals missed by 0.4 eV per atom on average, and a compound carries its elements' errors in proportion.", "The states at the Fermi level are averaged over about 0.1 eV.", "A label such as Ca1 counts that element's sites, in the structure's order.", "The formation energy is relative to fcc Ca, fcc Pt and α-rhombohedral B.", "Our list of phases has no other structure of this formula, so none was compared."], "values": {"formation_energy_eV_per_atom": -0.716, "energy_above_hull_meV_per_atom": 22, "cohesive_energy_eV_per_atom": 5.88, "band_gap_eV": 0.0, "states_at_fermi_level_per_eV_per_atom": 0.44, "unenhanced_sommerfeld_coefficient_mJ_per_K2_per_mol_of_atoms": 1.04, "density_g_per_cm3": 14.2, "volume_Å3_per_atom": 16.2, "magnetic_order": "none", "formation_energy_with_spin_orbit_eV_per_atom": -0.687, "band_gap_with_spin_orbit_eV": 0.0, "states_at_fermi_level_with_spin_orbit_per_eV_per_atom": 0.44, "dimensions_of_bonding": 3, "is_polar": false, "nearest_neighbours_Å": {"Pt–B": 2.17, "Pt–Pt": 2.73, "Ca–Pt": 3.11}, "neighbours": {"Ca1": "18 Pt (6 at 3.15 and 12 at 3.55 Å) and 2 Ca at 3.78 Å", "Ca2": "12 Pt at 3.11 Å, 6 B at 3.15 Å and 2 Ca at 3.78 Å", "Pt1": "9 Pt (6 at 2.77 and 3 at 3.15 Å) and 3 Ca at 3.15 Å", "Pt2": "2 B at 2.17 Å (93° apart), 7 Pt (4 at 2.73, 2 at 2.77 and 1 at 2.99 Å) and 4 Ca (2 at 3.11 and 2 at 3.55 Å)", "B": "6 Pt at 2.17 Å and 3 Ca at 3.15 Å"}, "lowest_mixture_of_other_formulas": [{"formula": "CaPt6B2", "space_group": "P6/mmm", "share_of_atoms": 0.75, "formation_energy_eV_per_atom": -0.641, "structure_is_by_analogy": true}, {"formula": "CaPt2", "space_group": "Fd-3m", "share_of_atoms": 0.25, "formation_energy_eV_per_atom": -1.024, "structure_is_from": "the Materials Project"}], "energy_above_that_mixture_meV_per_atom": 22}, "structure": {"cell": {"a": 5.453, "c": 7.552}, "sites": [["Ca", "1a", 0, 0, 0], ["Ca", "1b", 0, 0, 0.5], ["Pt", "2c", "1/3", "2/3", 0], ["Pt", "6i", 0.5, 0, 0.3019], ["B", "2d", "1/3", "2/3", 0.5]], "relaxed_in": "r²SCAN", "before_relaxation": {"source": "a calculated one from the Open Quantum Materials Database", "space_group": "P6/mmm", "cell": {"a": 5.493, "c": 7.599}, "sites": [["Ca", "1a", 0, 0, 0], ["Ca", "1b", 0, 0, 0.5], ["Pt", "2c", "1/3", "2/3", 0], ["Pt", "6i", 0.5, 0, 0.3028], ["B", "2d", "1/3", "2/3", 0.5]]}}, "notes_on_the_results": {"notes": ["The relaxed crystal is itself among the listed phases, one built by analogy with a form of CaNi₄B.", "No lower state came from starting with parallel or opposed spins."]}, "run_times": {"relaxation_and_ground_state": ["The learned potential PET-MAD, first guess at the structure, which DFT may not use (12 atoms): 8 s on 4 vCPUs (Intel Xeon).", "Our DFT code, r²SCAN single point, 10 runs (12 atoms): from 9 s (245 k-points, light settings) to 21 s (245 k-points, spin-polarised, light settings) on 4 vCPUs (AMD EPYC), summing to 2.6 min.", "Our DFT code, r²SCAN single point, 4 runs (24 atoms, spin-polarised, light settings): from 14 s (147 k-points) to 25 s (120 k-points) on 16 vCPUs (AMD EPYC), summing to 74 s.", "Our DFT code, r²SCAN relaxation (12 atoms, 245 k-points, 4 steps): 7 s on 16 vCPUs (AMD EPYC).", "Our DFT code, r²SCAN single point with band energies (12 atoms, 294 k-points, bands at 109 k-points): 10 s on 16 vCPUs (AMD EPYC).", "Our DFT code, r²SCAN single point with density of states (12 atoms, 108 k-points, 864-point k-mesh for the density of states): 21 s on 4 vCPUs (AMD EPYC).", "Our DFT code, r²SCAN+SOC single point with density of states (12 atoms, 108 k-points, 864-point k-mesh for the density of states): 24 s on 16 vCPUs (AMD EPYC).", "Together these used 43 vCPU-minutes."]}}